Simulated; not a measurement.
{"formula": "C36H26Cl2N2O8", "space_group": "P-1", "property": "spin–orbit splittings at the band edges", "method": {"name": "r²SCAN with spin–orbit coupling", "program": "dft", "known_error": "In our tests on 11 semiconductors with no atom heavier than tellurium, r²SCAN's split-off energies were typically 5% under the measured ones (in Carrier and Wei, arXiv:cond-mat/0403409), while its gaps are usually too narrow, and its spin splittings have had only one test against measurement (Sakano et al., arXiv:1205.3005)."}, "notes": ["The bands, and so the gap, were made self-consistent with spin–orbit coupling, with no atom moved.", "The crystal has an inversion, which with time reversal keeps every level twofold, so no band's spins are split.", "Coordinates of k are in the reciprocal axes of the conventional cell.", "The remaining notes are on the crystal's structure and ground state.", "In a crystal of molecules, the gap in r²SCAN+rVV10 was typically 35 to 45% narrower than by G₀W₀ in our tests."], "caution": "The crystal's structure or ground state is in some doubt; see the notes after the results.", "values": {"r²SCAN_gap_without_the_coupling_eV": 2.18, "r²SCAN_gap_with_the_coupling_eV": 2.18, "valence_top_at": "zone-boundary point k = (0.5, 0, −0.5)", "conduction_bottom_at": "zone-boundary point k = (0.5, −0.5, 0)", "valence_spin_splitting_meV": 0, "valence_spin_splitting_coefficient_α_eV_Å": 0, "conduction_spin_splitting_meV": 0, "conduction_spin_splitting_coefficient_α_eV_Å": 0}, "structure": {"cell": {"a": 7.457, "b": 10.586, "c": 11.125, "alpha": 115.91, "beta": 91.58, "gamma": 110.35}, "sites": [["C", "2i", 0.0539, 0.068, 0.3041], ["C", "2i", -0.0055, 0.8644, 0.7657], ["C", "2i", 0.0508, 0.4351, 0.5761], ["C", "2i", 0.0804, 0.3539, 0.6531], ["C", "2i", 0.1424, 0.6109, 0.4844], ["C", "2i", 0.1382, 0.9541, 0.8875], ["C", "2i", 0.1982, 0.5498, 0.5601], ["C", "2i", 0.1721, 0.1741, 0.8604], ["C", "2i", 0.19, 0.8805, 0.9578], ["C", "2i", 0.2239, 0.1135, 0.9356], ["C", "2i", 0.2822, 0.731, 0.1153], ["C", "2i", 0.3136, 0.956, 0.0806], ["C", "2i", 0.3421, 0.6783, 0.1961], ["C", "2i", 0.3658, 0.8887, 0.1576], ["C", "2i", 0.4155, 0.6178, 0.6171], ["C", "2i", 0.4851, 0.7743, 0.3163], ["C", "2i", 0.5058, 0.9867, 0.2806], ["C", "2i", 0.4334, 0.0696, 0.6419], ["H", "2i", 0.0818, 0.2583, 0.2742], ["H", "2i", 0.0034, 0.1366, 0.688], ["H", "2i", 0.1657, 0.1325, 0.3968], ["H", "2i", 0.1207, 0.756, 0.9054], ["H", "2i", 0.1718, 0.6504, 0.0219], ["H", "2i", 0.255, 0.6986, 0.4716], ["H", "2i", 0.2356, 0.2943, 0.888], ["H", "2i", 0.3617, 0.5489, 0.7544], ["H", "2i", 0.333, 0.1905, 0.03], ["H", "2i", 0.3823, 0.0804, 0.131], ["H", "2i", 0.3213, -0.0087, 0.5491], ["H", "2i", 0.4314, 0.8916, 0.6861], ["H", "2i", 0.5281, 0.7271, 0.3754], ["O", "2i", -0.0364, 0.2168, 0.607], ["O", "2i", 0.2146, 0.427, 0.7599], ["O", "2i", 0.4743, 0.6244, 0.7326], ["O", "2i", 0.5316, 0.6747, 0.5612], ["N", "2i", 0.0366, 0.0834, 0.7431], ["Cl", "2i", 0.2326, 0.4842, 0.1477]], "relaxed_in": "r²SCAN+rVV10", "starting_structure": "a measured one from the Crystallography Open Database"}, "ground_state": {"method": "r²SCAN+rVV10", "program": "dft", "energy_above_hull_meV_per_atom": 240, "magnetic_order": "none"}, "notes_on_the_results": {"notes": ["Without the coupling, neither edge is a threefold level that lies clear of the other bands, so no split-off energy is given.", "The remaining notes are on the crystal's structure and ground state.", "The crystal's relaxation moved far from the starting structure.", "Its volume ends 6% smaller than in the measured structure from which it began. The calculation leaves out thermal and zero-point expansion."]}, "run_times": {"this_property": ["r²SCAN single point, 2 runs (74 atoms): 10 s (18 k-points) and 70 s (64 k-points) on 16 vCPUs.", "r²SCAN single point with band energies, 3 runs (74 atoms, 18 k-points): from 24 s (bands at 15 k-points) to 36 s (bands at 54 k-points) on 16 vCPUs, summing to 87 s.", "r²SCAN+SOC single point with band energies (74 atoms, 18 k-points, with a search for the band edges over many further k-points): 29 s on 16 vCPUs (AMD EPYC).", "Together these used 52 vCPU-minutes."]}}